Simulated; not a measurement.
{"material": "amorphous Hf₀.₈Sc₀.₂O₁.₉ on InGaSb₂", "family": "amorphous insulators on silicon, germanium and other cubic channels", "design": {"channel": "InGaSb2", "host": "Hf", "guest": "Sc", "share": 0.2, "nitrogen": 0}, "what": "one cell of amorphous Hf₀.₈Sc₀.₂O₁.₉", "formula": "Hf24Sc6O57", "method": "Quenched from the melt with the learned potential PET-MAD, which also gave the vibrations, and relaxed with its cell in r²SCAN (our DFT code). The gap with vibrations is from one snapshot, so its difference from the gap at rest is noisy. A gap is at Γ. It passes over one filled level for every 20 anions, and up to as many empty ones that are spread over fewer than ten atoms. The optical permittivity is from r²SCAN in VASP.", "check_against_measurements": {"summary": "This method failed its check, against internal photoemission from one group on 12 channels and photoemission from seven groups on silicon. Between channels, a change in the insulator's conduction edge over the channel's valence edge was 0.68 eV off (root mean square), where 0.5 was allowed and predicting no change gives 0.70. A change of insulator was 0.69 eV off for electrons, against 0.64, and 0.87 for holes, against 0.92. Without silica, both were about twice as far off as predicting no change. Against internal photoemission, the conduction edges of insulators other than silica lay 0.5 eV too low on silicon, on average, and 0.5 eV too high on germanium. Barriers for holes were 0.7 eV too high on average, and Al₂O₃'s and HfO₂'s on silicon 0.9 to 2.3 eV too high. Nine of the alloy channels weren't compared, SiGe among them. The channel's gap, which the barrier for electrons subtracts, is unchecked, as are the density, the permittivity and the bonds.", "properties": {}}, "caveats": ["By our own rule, a cell is partly crystallised if its cations' strongest Bragg peak is over half a perfect crystal's. Glassy ones have 0.15 to 0.4 of it, and some lie between.", "The hybrid's gaps of these glasses can miss those of real films by about 2 eV either way. Silica's is 9.9 eV against a measured 8.9 (Afanas'ev and Stesmans, 2000)."], "quench_ps": 14.1, "partly_crystallised": false, "density_g_cm3": 7.486, "optical_permittivity_zz": 3.74, "gap_ev": {"r2scan": 4.714, "hse06": 5.778, "dielectric_dependent_pbe0": 6.693, "dielectric_dependent_pbe0_with_vibrations": 6.474}, "cations": {"Hf": {"anions_around": 6.083, "median_bond_angstrom": 2.078}, "Sc": {"anions_around": 6.167, "median_bond_angstrom": 2.115}}, "largest_force_left_ev_angstrom": 0.02, "structure_from_learned_potential": {"lattice_angstrom": [[10.709, 0.0, 0.0], [0.0, 10.709, 0.0], [0.0, 0.0, 10.709]], "sites_fractional": [["O", 0.4839, 0.1232, 0.4024], ["Hf", 0.4722, 0.5184, 0.9645], ["O", 0.6662, 0.6393, 0.7032], ["O", 0.5127, 0.355, 0.7], ["Hf", 0.6338, 0.2608, 0.7933], ["O", 0.6573, 0.1344, 0.9493], ["O", 0.7135, 0.1384, 0.2102], ["O", 0.9685, 0.0845, 0.1382], ["Hf", 0.5469, 0.7703, 0.7665], ["O", 0.1251, 0.9233, 0.0849], ["Hf", 0.3286, 0.8176, 0.5092], ["Hf", 0.8345, 0.5645, 0.7484], ["O", 0.3923, 0.8777, 0.334], ["O", 0.9497, 0.6791, 0.6467], ["Sc", 0.6669, 0.2756, 0.0983], ["Hf", 0.6638, 0.9748, 0.2828], ["O", 0.7949, 0.9008, 0.1514], ["Hf", 0.3002, 0.9875, 0.19], ["O", 0.2335, 0.2377, 0.4587], ["O", 0.832, 0.91, 0.6827], ["O", 0.4598, 0.4112, 0.456], ["O", 0.1206, 0.7331, 0.8662], ["Hf", 0.0544, 0.6648, 0.4807], ["O", 0.1513, 0.9916, 0.3175], ["O", 0.2279, 0.702, 0.3857], ["Sc", 0.5023, 0.0475, 0.5759], ["Hf", 0.0526, 0.0693, 0.9678], ["O", 0.1472, 0.9748, 0.8239], ["O", 0.6429, 0.8883, 0.8829], ["O", 0.8245, 0.6499, 0.9174], ["O", 0.0229, 0.0039, 0.5994], ["Hf", 0.1501, 0.0754, 0.4805], ["Hf", 0.0239, 0.856, 0.7239], ["O", 0.8642, 0.0126, 0.3526], ["Hf", 0.8384, 0.0448, 0.5461], ["O", 0.4557, 0.6013, 0.8003], ["O", 0.2951, 0.1853, 0.1944], ["Hf", 0.5358, 0.5137, 0.6153], ["O", 0.9783, 0.5212, 0.382], ["O", 0.9441, 0.7136, 0.1301], ["O", 0.3082, 0.0034, 0.5507], ["O", 0.7823, 0.3846, 0.781], ["O", 0.9926, 0.497, 0.8355], ["Hf", 0.1896, 0.3504, 0.1169], ["O", 0.2513, 0.4137, 0.2915], ["O", 0.668, 0.9939, 0.4778], ["O", 0.9092, 0.1529, 0.8752], ["O", 0.7383, 0.5639, 0.2064], ["Sc", 0.7466, 0.7239, 0.1058], ["O", 0.1706, 0.5012, 0.5229], ["Hf", 0.6338, 0.4687, 0.3303], ["Hf", 0.3179, 0.5407, 0.4128], ["O", 0.3181, 0.8001, 0.105], ["O", 0.8387, 0.3405, 0.0706], ["O", 0.3176, 0.035, 0.9982], ["O", 0.972, 0.1976, 0.4579], ["O", 0.7835, 0.3499, 0.3095], ["O", 0.0546, 0.4863, 0.078], ["Hf", 0.4976, 0.0153, 0.9409], ["Hf", 0.0071, 0.6316, 0.9716], ["O", 0.5794, 0.3697, 0.9511], ["O", 0.11, 0.2496, 0.9769], ["Sc", 0.0876, 0.3635, 0.4213], ["Hf", 0.973, 0.8941, 0.22], ["Hf", 0.2431, 0.8561, 0.9388], ["Hf", 0.3949, 0.2642, 0.3386], ["O", 0.933, 0.9135, 0.9004], ["Hf", 0.7872, 0.0087, 0.8403], ["O", 0.315, 0.4573, 0.0288], ["O", 0.9808, 0.7932, 0.375], ["O", 0.1634, 0.7927, 0.6016], ["Sc", 0.9074, 0.4751, 0.2154], ["O", 0.6818, 0.5051, 0.5048], ["Sc", 0.9394, 0.3359, 0.9174], ["O", 0.5527, 0.6673, 0.0467], ["O", 0.4666, 0.5867, 0.2892], ["O", 0.494, 0.8599, 0.6154], ["O", 0.4112, 0.6429, 0.5503], ["Hf", 0.8898, 0.1905, 0.2721], ["Hf", 0.4684, 0.7484, 0.206], ["O", 0.6365, 0.7872, 0.2666], ["O", 0.5051, 0.1023, 0.766], ["O", 0.0348, 0.3141, 0.243], ["O", 0.7434, 0.1367, 0.685], ["O", 0.5352, 0.3395, 0.2246], ["O", 0.5103, 0.9758, 0.1391], ["O", 0.4104, 0.8579, 0.8621]]}, "structure_after_r2scan": {"lattice_angstrom": [[10.637, -0.053, 0.056], [-0.053, 11.032, -0.152], [0.056, -0.152, 10.334]], "sites_fractional": [["O", 0.4651, 0.1251, 0.4093], ["Hf", 0.4737, 0.5056, 0.9429], ["O", 0.6625, 0.6437, 0.7171], ["O", 0.4988, 0.3967, 0.7581], ["Hf", 0.6275, 0.2678, 0.8029], ["O", 0.6577, 0.1428, 0.9482], ["O", 0.7237, 0.1318, 0.2077], ["O", 0.9773, 0.0811, 0.1353], ["Hf", 0.5468, 0.7813, 0.7658], ["O", 0.1272, 0.9174, 0.0831], ["Hf", 0.3305, 0.8201, 0.5079], ["Hf", 0.827, 0.5513, 0.7271], ["O", 0.4005, 0.8756, 0.3324], ["O", 0.9412, 0.6804, 0.6394], ["Sc", 0.6748, 0.2768, 0.1136], ["Hf", 0.6628, 0.9721, 0.2678], ["O", 0.7953, 0.8923, 0.1411], ["Hf", 0.3091, 0.9898, 0.1928], ["O", 0.227, 0.2425, 0.4755], ["O", 0.8224, 0.9138, 0.6792], ["O", 0.4548, 0.4148, 0.48], ["O", 0.1138, 0.7303, 0.8608], ["Hf", 0.0553, 0.6652, 0.474], ["O", 0.1606, 0.9951, 0.3247], ["O", 0.2377, 0.6959, 0.374], ["Sc", 0.5023, 0.048, 0.576], ["Hf", 0.0663, 0.0688, 0.9617], ["O", 0.1493, 0.9641, 0.8153], ["O", 0.6359, 0.9047, 0.8839], ["O", 0.8232, 0.6329, 0.9106], ["O", 0.0188, 0.0005, 0.5982], ["Hf", 0.1551, 0.0774, 0.4931], ["Hf", 0.0129, 0.8539, 0.72], ["O", 0.8712, 0.007, 0.3483], ["Hf", 0.8359, 0.0467, 0.544], ["O", 0.4409, 0.6262, 0.8011], ["O", 0.2949, 0.1903, 0.1958], ["Hf", 0.5253, 0.5257, 0.6319], ["O", 0.9768, 0.5155, 0.3856], ["O", 0.9456, 0.7099, 0.1192], ["O", 0.3069, 0.9994, 0.5614], ["O", 0.7793, 0.3766, 0.7726], ["O", 0.9902, 0.4889, 0.8125], ["Hf", 0.1934, 0.3465, 0.1158], ["O", 0.2526, 0.4115, 0.2985], ["O", 0.6644, 0.0027, 0.4658], ["O", 0.9235, 0.1501, 0.8632], ["O", 0.7433, 0.5603, 0.2176], ["Sc", 0.7477, 0.7106, 0.1016], ["O", 0.1694, 0.5089, 0.5305], ["Hf", 0.6398, 0.4653, 0.3445], ["Hf", 0.3198, 0.5419, 0.4196], ["O", 0.3302, 0.8073, 0.0983], ["O", 0.847, 0.3349, 0.0626], ["O", 0.3056, 0.0364, 0.9969], ["O", 0.9652, 0.197, 0.4658], ["O", 0.7829, 0.3441, 0.3042], ["O", 0.0578, 0.4789, 0.0696], ["Hf", 0.4888, 0.0282, 0.936], ["Hf", 0.0069, 0.6177, 0.9593], ["O", 0.5912, 0.3691, 0.9729], ["O", 0.119, 0.2473, 0.969], ["Sc", 0.0872, 0.3653, 0.4321], ["Hf", 0.9734, 0.8901, 0.2117], ["Hf", 0.2403, 0.8497, 0.9329], ["Hf", 0.3889, 0.2678, 0.3486], ["O", 0.9322, 0.9204, 0.8991], ["Hf", 0.7873, 0.0174, 0.844], ["O", 0.322, 0.4516, 0.0275], ["O", 0.9857, 0.7893, 0.3668], ["O", 0.1597, 0.7921, 0.5953], ["Sc", 0.9096, 0.4651, 0.2113], ["O", 0.6889, 0.4956, 0.5319], ["Sc", 0.948, 0.3302, 0.9036], ["O", 0.5518, 0.6503, 0.0423], ["O", 0.4774, 0.576, 0.2972], ["O", 0.5007, 0.8655, 0.6084], ["O", 0.4147, 0.6532, 0.5525], ["Hf", 0.897, 0.1841, 0.2738], ["Hf", 0.4622, 0.7284, 0.2051], ["O", 0.6271, 0.788, 0.2497], ["O", 0.4906, 0.1265, 0.7663], ["O", 0.0378, 0.312, 0.2456], ["O", 0.732, 0.1356, 0.6863], ["O", 0.5393, 0.3347, 0.2459], ["O", 0.5086, 0.0027, 0.1367], ["O", 0.406, 0.8757, 0.8499]]}, "run_times": ["r²SCAN and HSE06 on the channel's crystal in our DFT code (8 atoms): 296 s on 16 vCPUs (Intel Xeon).", "melt, quench and vibrations of the glass with PET-MAD, 6 runs (87 atoms): 2,039 to 2,196 s each on 4 vCPUs (AMD EPYC).", "r²SCAN relaxation of the glass in our DFT code, 6 runs (87 atoms): 123 to 295 s each on 16 vCPUs (AMD EPYC, Intel Xeon).", "levels of the glass in our DFT code, once with HSE06 and twice with dielectric-dependent PBE0, 6 runs (87 atoms): 292 to 955 s each on 16 vCPUs (AMD EPYC, Intel Xeon).", "melt and quench of the insulator on the channel with PET-MAD, 10 runs (274 atoms): 1,063 to 1,516 s each on 16 vCPUs (AMD EPYC, Intel Xeon).", "r²SCAN relaxation of the stack in our DFT code, 10 runs (274 atoms): 603 to 1,373 s each on 16 vCPUs (AMD EPYC, Intel Xeon)."]}